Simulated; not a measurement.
{"formula": "Na2YVF8", "space_group": "Cmmm", "property": "band gap", "method": {"name": "HSE06, without phonons or spin–orbit coupling", "program": "dft", "known_error": "In our tests on 44 magnetic insulators of 3d metals, HSE06 missed the measured gap, mostly an edge of absorption, by 0.7 eV on average, and was usually too wide."}, "notes": ["The least direct gap is taken within one spin.", "Excitations within a partly filled d shell can absorb light far below this gap.", "Coordinates of k are in the reciprocal axes of the conventional cell.", "The remaining notes are on the crystal's structure and ground state.", "r²SCAN+U can choose the wrong magnetic order, or give one to a crystal that really has none."], "caution": "The crystal's structure or ground state is in some doubt; see the notes after the results.", "structure": {"cell": {"a": 7.041, "b": 7.147, "c": 6.682}, "sites": [["Na", "4k", 0, 0, 0.2625], ["Y", "2b", 0.5, 0, 0], ["V", "2c", 0.5, 0, 0.5], ["F", "4g", 0.1994, 0, 0], ["F", "4h", 0.232, 0, 0.5], ["F", "8n", 0, 0.3194, 0.2721]], "relaxed_in": "r²SCAN+U (U = 1 eV on V)", "starting_structure": "a calculated one from the Alexandria database"}, "values": {"band_gap_eV": 3.67, "gap_type": "indirect", "valence_top_at": "zone-boundary point k = (0, 0, 0.5)", "conduction_bottom_at": "zone-boundary point k = (0.5, 0.5, 0)", "least_direct_gap_eV": 3.71, "least_direct_gap_at": "Γ", "sizes_of_the_largest_moments_within_atomic_spheres_μB": {"V": 1.52}}, "ground_state": {"method": "r²SCAN+U", "program": "dft", "energy_above_hull_meV_per_atom": 73, "band_gap_eV": 1.81, "magnetic_order": "ferromagnetic", "kind_of_order_is_decided_in_this_method": false}, "notes_on_the_results": {"notes": ["Both edges belong to the majority spin.", "The remaining notes are on the crystal's structure and ground state.", "The magnetic order is undecided, since the lowest states are too close to rank with confidence."]}, "run_times": {"this_property": ["HSE06 single point with band energies (12 atoms, 45 k-points, bands at 5 k-points, spin-polarised): 16 s on 16 vCPUs (Intel Xeon)."]}}